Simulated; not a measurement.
{"formula": "Ti3MoSn2", "space_group": "Cmmm", "property": "relaxed structure and formation energy", "method": {"name": "r²SCAN", "program": "dft", "known_error": "On alloys and other crystals with few anions or none in our tests, it missed measured formation enthalpies by 0.05 eV per atom and volumes by 1.5% on average. Its competing phases and elements may have used any of our builds. Put on one zero, their energies agreed within 0.13 meV per atom in nine of ten, but about one magnetic run in fifty ended in another state."}, "notes": ["A learned potential took the relaxation's first steps, and DFT finished it. No distortion of lower symmetry was looked for, except any that an order of spins or orbitals brings, so the crystal may be unstable against one.", "The values with spin–orbit coupling rest on a further run, with no atom moved and the spins started along c. All the others leave it out.", "The hull is built from a list of measured and predicted phases of these elements, in the same method. Most of those were relaxed by a learned potential and then loosely by DFT, which in a few left the potential's cell as it was.", "In our tests the cohesive energies of 22 transition metals missed by 0.4 eV per atom on average, and a compound carries its elements' errors in proportion.", "The states at the Fermi level are averaged over about 0.1 eV.", "A label such as Ti1 counts that element's sites, in the structure's order.", "The formation energy is relative to ω-Ti (lower in r²SCAN than its usual form), bcc Mo and grey Sn.", "Our list of phases has no other structure of this formula, so none was compared.", "r²SCAN puts grey tin, the reference for Sn, about 0.1 eV per atom too far below white tin, the metal (against the real difference in Mehl et al., arXiv:2010.07168). So a metal's formation energy can be about 0.1 eV too high for each Sn atom, as our fit to measured intermetallics also finds, with a wide scatter. That changes its energy above the hull only where elemental Sn is a competing phase."], "caution": "Some of these results are doubtful; see the notes after them.", "structure": {"cell": {"a": 4.382, "b": 13.074, "c": 3.718}, "sites": [["Ti", "2a", 0, 0, 0], ["Ti", "4i", 0, 0.3338, 0], ["Mo", "2c", 0.5, 0, 0.5], ["Sn", "4j", 0, 0.1571, 0.5]], "relaxed_in": "r²SCAN", "before_relaxation": {"source": "a calculated one from the Alexandria database", "space_group": "Cmmm", "cell": {"a": 4.418, "b": 13.085, "c": 3.713}, "sites": [["Ti", "2a", 0, 0, 0], ["Ti", "4i", 0, 0.3358, 0], ["Mo", "2c", 0.5, 0, 0.5], ["Sn", "4j", 0, 0.158, 0.5]]}}, "values": {"formation_energy_eV_per_atom": -0.309, "energy_above_hull_meV_per_atom": 62, "cohesive_energy_eV_per_atom": 4.68, "band_gap_eV": 0.0, "states_at_fermi_level_per_eV_per_atom": 0.55, "unenhanced_sommerfeld_coefficient_mJ_per_K2_per_mol_of_atoms": 1.3, "density_g_per_cm3": 7.44, "volume_Å3_per_atom": 17.75, "magnetic_order": "antiferromagnetic", "kind_of_order_is_decided_in_this_method": true, "net_moment_μB_per_formula_unit": 0.0, "formation_energy_with_spin_orbit_eV_per_atom": -0.309, "band_gap_with_spin_orbit_eV": 0.0, "states_at_fermi_level_with_spin_orbit_per_eV_per_atom": 0.55, "dimensions_of_bonding": 3, "is_polar": false, "nearest_neighbours_Å": {"Ti–Sn": 2.77, "Ti–Mo": 2.86}, "neighbours": {"Ti1": "4 Sn at 2.77 Å, 4 Mo at 2.87 Å and 4 Ti at 3.09 Å [cuboctahedron]", "Ti2": "2 Mo at 2.86 Å, 6 Sn (4 at 2.88 and 2 at 2.96 Å) and 4 Ti (2 at 3.09 and 2 at 3.10 Å) [cuboctahedron]", "Mo": "8 Ti (4 at 2.86 and 4 at 2.87 Å) and 4 Sn at 3.00 Å [cuboctahedron]", "Sn": "8 Ti (2 at 2.77, 4 at 2.88 and 2 at 2.96 Å), 2 Mo at 3.00 Å and 2 Sn at 3.27 Å"}, "shortest_distances_of_other_pairs_Å": {"Mo–Mo": 3.72}, "lowest_mixture_of_other_formulas": [{"formula": "Ti2MoSn", "space_group": "Cmcm", "share_of_atoms": 0.667, "formation_energy_eV_per_atom": -0.372, "structure_is_by_analogy": true}, {"formula": "Ti6Sn5", "space_group": "P6_3/mmc", "share_of_atoms": 0.229, "formation_energy_eV_per_atom": -0.397, "structure_is_from": "the Materials Project"}, {"formula": "Ti2Sn3", "space_group": "Cmce", "share_of_atoms": 0.104, "formation_energy_eV_per_atom": -0.303, "structure_is_from": "the Materials Project"}], "energy_above_that_mixture_meV_per_atom": 62}, "notes_on_the_results": {"notes": ["DFT often gives a metal weak moments that the real one lacks, so this one's may not be real."]}, "run_times": {"relaxation_and_ground_state": ["The learned potential PET-MAD, first guess at the structure, which DFT may not use (6 atoms): 20 s on 4 vCPUs (AMD EPYC).", "r²SCAN single point, 8 runs (6 atoms): from 7 s (378 k-points, light settings) to 24 s (864 k-points, spin-polarised) on 4 vCPUs (AMD EPYC), summing to 1.9 min.", "r²SCAN single point, 4 runs (12 atoms, spin-polarised): from 11 s (224 k-points, light settings) to 20 s (432 k-points) on 16 vCPUs (AMD EPYC), summing to 58 s.", "r²SCAN relaxation (6 atoms, 336 k-points, spin-polarised, 6 steps): 12 s on 16 vCPUs (AMD EPYC).", "r²SCAN single point (6 atoms, 378 k-points, spin-polarised, light settings): 2.5 min on 4 vCPUs (Intel Xeon).", "r²SCAN single point, 7 runs (12 atoms, spin-polarised, light settings): from 24 s (216 k-points) to 57 s (288 k-points) on 16 vCPUs (AMD EPYC), summing to 4.1 min.", "r²SCAN single point with band energies (12 atoms, 432 k-points, bands at 186 k-points, spin-polarised): 21 s on 16 vCPUs (AMD EPYC).", "r²SCAN single point with density of states (12 atoms, 96 k-points, 768-point k-mesh for the density of states, spin-polarised): 18 s on 16 vCPUs (AMD EPYC).", "r²SCAN+SOC single point with density of states (12 atoms, 96 k-points, 768-point k-mesh for the density of states): 52 s on 16 vCPUs (AMD EPYC).", "Together these used 2.1 vCPU-hours."]}}